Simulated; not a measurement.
{"formula": "La2Hf2O7", "space_group": "Fd-3m", "property": "infrared spectrum", "method": {"name": "r²SCAN, from the harmonic vibrations at Γ and the Born charges", "program": "dft", "known_error": "In our tests of r²SCAN on 200 measured infrared and Raman lines of 41 crystals, half of the frequencies were within 1.6% and nine in ten within 7%, soft ones worst, but no intensity was compared with a measurement."}, "notes": ["By symmetry, the optical modes are A1g + Eg + 4T2g, seen in Raman spectra alone; 7T1u, seen in infrared spectra alone; and 3A2u + 3Eu + 2T1g + 4T2u, seen in neither.", "The lines are at their harmonic, transverse frequencies. Stability away from Γ wasn't calculated. Only some are described one by one, mostly the strongest. Intensities are areas, averaged over directions and for a mole of the formula as it's written. A relative one has the largest as 100, and is null where symmetry forbids the line. Only the main shares of the kinetic energy are given. A line with no motion named may still stretch bonds.", "The values leave out spin–orbit coupling.", "The remaining notes are on the crystal's structure and ground state.", "The gap in r²SCAN is typically 20 to 30% too narrow, by our tests."], "caution": "The crystal's structure or ground state is in some doubt; see the notes after the results.", "structure": {"origin_choice": 2, "cell": {"a": 10.774}, "sites": [["La", "16c", 0, 0, 0], ["Hf", "16d", 0.5, 0.5, 0.5], ["O", "8a", 0.125, 0.125, 0.125], ["O", "48f", 0.4201, 0.125, 0.125]], "relaxed_in": "r²SCAN", "starting_structure": "a calculated one from the Materials Project"}, "values": {"infrared_active_lines": 7, "strongest_line_cm-1": 289, "its_intensity_km_per_mol": 7143, "total_intensity_km_per_mol": 11813, "highest_polar_longitudinal_frequency_cm-1": 646, "lines": [{"frequency_cm-1": 51, "symmetry": "T2u", "relative_intensity": null, "raman_active": false, "kinetic_energy": "La 98%"}, {"frequency_cm-1": 134, "symmetry": "T1u", "relative_intensity": 10, "raman_active": false, "kinetic_energy": "La 84%"}, {"frequency_cm-1": 167, "symmetry": "T1u", "relative_intensity": 22, "raman_active": false, "kinetic_energy": "Hf 60%, O 29%"}, {"frequency_cm-1": 289, "symmetry": "T1u", "relative_intensity": 100, "raman_active": false, "kinetic_energy": "O 55%, Hf 33%", "motion": "stretches Hf–O"}, {"frequency_cm-1": 354, "symmetry": "T1u", "relative_intensity": 2, "raman_active": false, "kinetic_energy": "O 92%"}, {"frequency_cm-1": 495, "symmetry": "T1u", "relative_intensity": 28, "raman_active": false, "kinetic_energy": "O 96%", "motion": "stretches Hf–O"}, {"frequency_cm-1": 756, "symmetry": "T2g", "relative_intensity": null, "raman_active": true, "kinetic_energy": "O 100%", "motion": "stretches Hf–O"}], "all_absorbing_lines_cm-1": [86, 134, 167, 238, 289, 354, 495], "their_relative_intensities": [2, 10, 22, 1, 100, 2, 28]}, "ground_state": {"method": "r²SCAN", "program": "dft", "energy_above_hull_meV_per_atom": 0, "magnetic_order": "none"}, "notes_on_the_results": {"notes": ["The Born charges, as means over directions and each element's atoms, are 4.11 for La, 5.41 for Hf and −2.72 for O. A flat surface's strongest phonon polariton, at which the permittivity is −1, lies at 607 cm⁻¹.", "The remaining notes are on the crystal's structure and ground state.", "Learned potentials relaxed some other structures of this formula and put them higher, and DFT didn't calculate them, so one may still be lower."]}, "run_times": {"this_property": ["r²SCAN DFPT Γ-point phonons, permittivity and Born charges with their ground state (22 atoms, 3×3×3 k-mesh, 4×4×4 k-mesh for the field's response in a reduced basis): 6.3 min on 16 vCPUs (AMD EPYC)."]}}